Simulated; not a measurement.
{"formula": "BaMn2Sb2", "space_group": "I4/mmm", "property": "relaxed structure and ground state", "method": {"name": "r²SCAN+rVV10", "program": "dft", "spin_orbit_shift_from": {"band gap": "r²SCAN+rVV10+SOC", "formation energy": "r²SCAN+rVV10+SOC"}, "in_general": "The crystal is relaxed with density functional theory in a plane-wave PAW code, using r²SCAN+rVV10, with spin. That is r²SCAN, a meta-GGA functional, with the nonlocal rVV10 term for dispersion forces. DFT starts from a learned potential's guess (PET-MAD or PET-OMat) where that lies near the starting structure, and from the starting structure too where the guess goes far. A few collinear magnetic orders are tried wherever a moment survives, and the relaxation keeps the starting symmetry unless such an order lowers it. All this is at 0 K, for perfectly ordered crystals, without zero-point energy, spin–orbit coupling or a Hubbard U."}, "values": {"volume_Å3_per_atom": 27.58, "density_g_per_cm3": 5.91, "formation_energy_eV_per_atom": -0.743, "cohesive_energy_eV_per_atom": 3.69, "band_gap_eV": 0.46, "least_direct_gap_eV": 0.71, "formation_energy_with_spin_orbit_eV_per_atom": -0.742, "band_gap_with_spin_orbit_eV": 0.4, "magnetic_order": "antiferromagnetic", "net_spin_moment_μB_per_formula_unit": 0.0, "largest_atomic_spin_moment_μB": 4.12}, "structure": {"cell": {"a": 4.396, "c": 14.269}, "sites": [["Ba", "2a", 0, 0, 0], ["Mn", "4d", 0, 0.5, 0.25], ["Sb", "4e", 0, 0, 0.3643]], "relaxed_in": "r²SCAN+rVV10", "starting_structure": "a calculated one from the Materials Project", "before_relaxation": {"space_group": "I4/mmm", "cell": {"a": 4.53, "c": 12.944}, "sites": [["Ba", "2a", 0, 0, 0], ["Mn", "4d", 0, 0.5, 0.25], ["Sb", "4e", 0, 0, 0.3638]]}}, "notes_on_the_results": {"notes": ["Relaxed BaMn₂Sb₂: space group I4/mmm, 5 atoms in the primitive cell, 27.58 Å³ per atom, 5.91 g/cm³", "Neighbours: Ba has 8 Sb at 3.66 Å. Mn has 4 Sb at 2.74 Å and 4 Mn at 3.11 Å. Sb has 4 Mn at 2.74 Å and 4 Ba at 3.66 Å. The shortest Sb–Sb distance is 3.87 Å.", "Formation energy: −0.743 eV per atom, from bcc Ba (space group Im-3m), antiferromagnetic δ-Mn (space group Im-3m, lower in r²SCAN+rVV10 than its usual form) and rhombohedral Sb (space group R-3m).", "Magnetism: antiferromagnetic, with no net moment. Spins are opposed in all of the Mn–Mn pairs at 3.11 Å and in none at 4.40 Å. The spins form alternating (101) layers, 2.1 Å apart. The moments within atomic spheres, whose radii are about 0.4 of each atom's shortest bond and so grow with it, are Mn ±4.12 μB.", "This is the lowest state found from 12 collinear starts. On the structure relaxed from parallel spins, rougher runs with fewer k-points give the states these energies in meV per Mn, by the share of Mn–Mn pairs that are opposed: this order (all at 3.17 Å and all at 6.99 Å), −286; all at 3.17 Å and none at 6.99 Å, −268; half at 3.17 Å and all at 6.99 Å, −220; half at 3.17 Å and none at 6.99 Å, −208; parallel, 0. With each relaxed and with the full k-points, this state lies 312 meV per Mn below parallel spins. The list leaves out further states, from −184 up. In the list, the states at −208 and 0 are metals.", "Band gap (r²SCAN+rVV10): 0.46 eV, indirect, from a point near k = (0.03, 0.03, 0) to a point near k = (0, 0, 0.59). At their nearest, the two edges' k-points lie 0.27 Å⁻¹ apart. The least direct gap is 0.71 eV, at a point near k = (0, 0, 0.15). Here k is in the reciprocal axes of the conventional cell.", "Band gap in r²SCAN+rVV10, with spin–orbit coupling: 0.40 eV, against 0.46 eV without it.", "Spin moments in μB with the coupling (and without it, on the same k-mesh), given without their signs, and started from the ground state's own along c: Mn 4.12 (4.12). Orbital moments aren't counted.", "In r²SCAN+rVV10 the coupling raises the formation energy by 0.001 eV per atom, to −0.742."]}, "run_times": {"this_calculation": ["r²SCAN+rVV10 single point, 14 runs (spin-polarised): from 5 s (5 atoms, 243 k-points, light settings) to 19 s (5 atoms, 288 k-points, light settings) on 4 vCPUs, summing to 2.4 min.", "r²SCAN+rVV10 single point, 4 runs (10 atoms, 128 k-points, spin-polarised, light settings): 4 to 6 s each on 16 vCPUs (AMD EPYC), summing to 18 s.", "r²SCAN+rVV10 single point (10 atoms, 144 k-points, spin-polarised, light settings): 3 s on one H100 GPU.", "r²SCAN+rVV10 relaxation, 2 runs (5 atoms, spin-polarised): 12 s (288 k-points, 4 steps) and 52 s (256 k-points, 7 steps) on 4 vCPUs.", "r²SCAN+rVV10 relaxation (5 atoms, 147 k-points, spin-polarised, 5 steps): 6 s on 16 vCPUs (AMD EPYC).", "r²SCAN+rVV10 single point with band energies, 3 runs (5 atoms, 288 k-points, spin-polarised): from 17 s (bands at 10 k-points) to 36 s (bands at 87 k-points) on 4 vCPUs (Intel Xeon), summing to 74 s.", "r²SCAN+rVV10+SOC single point with band energies (5 atoms, 100 k-points, bands at 12 k-points): 5 s on one H100 GPU.", "Together these used 25 vCPU-minutes and 8 s of an H100."]}}